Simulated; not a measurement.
{"formula": "Sr2Mg3Pd4", "space_group": "Cmce", "property": "plasma frequency and Fermi velocity", "method": {"name": "r²SCAN", "program": "The DFT code and BoltzTraP2 26.3.1", "known_error": "In our tests on 28 metals, its plasma frequencies missed the measured ones by 13% in the median and were mostly too high, most of all in the magnets Fe and FeSn, at 1.7 and 2.6 times the measured."}, "notes": ["BoltzTraP2 interpolated the bands from 1717 irreducible k-points. The sums over the Fermi surface are at 300 K, without spin–orbit coupling. The plasma frequency is Drude's, unscreened. All electrons are taken to have one mean free path λ, which isn't calculated. Correlations that make electrons heavier are left out."], "values": {"plasma_frequency_eV": 3.08, "rms_fermi_velocity_1e5_m_per_s": 4.87, "resistivity_times_mean_free_path_1e-16_ohm_m2": 27.3, "lowest_plasma_frequency_eV": 2.89, "highest_plasma_frequency_eV": 3.28, "resistivity_times_mean_free_path_along_best_axis_1e-16_ohm_m2": 25.1, "resistivity_times_mean_free_path_along_worst_axis_1e-16_ohm_m2": 30.6}, "structure": {"cell": {"a": 6.029, "b": 16.591, "c": 7.585}, "sites": [["Sr", "8f", 0, 0.1044, 0.4145], ["Mg", "4a", 0, 0, 0], ["Mg", "8e", 0.25, 0.2712, 0.25], ["Pd", "8e", 0.25, 0.4323, 0.25], ["Pd", "8f", 0, 0.1707, 0.016]], "relaxed_in": "r²SCAN", "starting_structure": "a calculated one from the Alexandria database"}, "ground_state": {"method": "r²SCAN", "program": "dft", "energy_above_hull_meV_per_atom": 63, "magnetic_order": "none"}, "notes_on_the_results": {"notes": ["The plasma frequency is 3.28 eV along c, 3.05 along b and 2.89 along a, with a root mean square of 3.08. On their own k-mesh, these sums have 0.32 states per eV and atom at the Fermi level.", "The resistivity times λ is 25.1 × 10⁻¹⁶ Ω m² along c, 26.8 along b and 30.6 along a, with a harmonic mean of 27.3."]}, "run_times": {"this_property": ["r²SCAN single point with band energies, 11 runs (18 atoms, 144 k-points): from 14 s (bands at 116 k-points) to 99 s (bands at 572 k-points) on 16 vCPUs, summing to 9.8 min.", "BoltzTraP2, band interpolation and Boltzmann transport, 5 runs (18 atoms): from 3 s (7 bands, 50 irreducible k-points) to 15 s (8 bands, 1,717 irreducible k-points) on 4 vCPUs (Intel Xeon), summing to 30 s.", "Together these used 2.6 vCPU-hours."]}}